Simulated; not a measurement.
{"formula": "CaPtZnSi2", "space_group": "I-4m2", "property": "plasma frequency and Fermi velocity", "method": {"name": "r²SCAN", "program": "The DFT code and BoltzTraP2 26.3.1", "known_error": "In our tests on 28 metals, its plasma frequencies missed the measured ones by 13% in the median and were mostly too high, most of all in the magnets Fe and FeSn, at 1.7 and 2.6 times the measured."}, "notes": ["BoltzTraP2 interpolated the bands from 210 irreducible k-points. The sums over the Fermi surface are at 300 K, without spin–orbit coupling. The plasma frequency is Drude's, unscreened. All electrons are taken to have one mean free path λ, which isn't calculated. Correlations that make electrons heavier are left out."], "structure": {"cell": {"a": 4.104, "c": 10.23}, "sites": [["Ca", "2a", 0, 0, 0], ["Pt", "2c", 0, 0.5, 0.25], ["Zn", "2d", 0, 0.5, 0.75], ["Si", "4e", 0, 0, 0.3849]], "relaxed_in": "r²SCAN", "starting_structure": "a calculated one from the Alexandria database"}, "values": {"plasma_frequency_eV": 5.11, "rms_fermi_velocity_1e5_m_per_s": 7.94, "resistivity_times_mean_free_path_1e-16_ohm_m2": 15.4, "lowest_plasma_frequency_eV": 5.06, "highest_plasma_frequency_eV": 5.21, "resistivity_times_mean_free_path_along_best_axis_1e-16_ohm_m2": 14.2, "resistivity_times_mean_free_path_along_worst_axis_1e-16_ohm_m2": 16.0}, "ground_state": {"method": "r²SCAN", "program": "dft", "energy_above_hull_meV_per_atom": 14, "magnetic_order": "none"}, "notes_on_the_results": {"notes": ["The plasma frequency is 5.06 eV in the ab plane and 5.21 along c, with a root mean square of 5.11. On their own k-mesh, these sums have 0.27 states per eV and atom at the Fermi level.", "The resistivity times λ is 16.0 × 10⁻¹⁶ Ω m² in the ab plane and 14.2 along c, with a harmonic mean of 15.4."]}, "run_times": {"this_property": ["r²SCAN single point with band energies, 3 runs (5 atoms, 512 k-points): from 11 s (bands at 89 k-points) to 21 s (bands at 320 k-points) on 4 vCPUs (AMD EPYC), summing to 48 s.", "BoltzTraP2, band interpolation and Boltzmann transport, 2 runs (5 atoms, 3 bands): 8 s (89 irreducible k-points) and 8 s (210 irreducible k-points) on 4 vCPUs (Intel Xeon).", "Together these used 4.3 vCPU-minutes."]}}